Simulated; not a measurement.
{"formula": "SnS2", "space_group": "P-3m1", "property": "the elastic constants, and the bulk, shear and Young's moduli, in a hybrid", "method": {"name": "small strains in a hybrid, starting from the crystal as relaxed in r²SCANh", "program": "dft", "run_in": "r²SCANh", "as_run": ["The DFT code strained the relaxed crystal in r²SCANh. Its stresses are corrected for a coarse k-mesh by runs of r²SCAN."], "by_quantity": ["bulk modulus: r²SCANh, Hill's mean"], "in_general": "The crystal is strained slightly along each independent direction, in the hybrid that relaxed it and its own magnetic order. Each cell's atoms are relaxed on a coarse k-mesh, and r²SCAN's change of stress on a fine one corrects for that, except in a magnetic or correlated insulator, or where a strain nearly closes r²SCAN's gap. The moduli are Hill's means at 0 K. The DFT code relaxes the crystal and each strained cell's atoms, and gives the stresses. Our own scripts combine them and fit the constants."}, "notes": ["The DFT code strained the relaxed crystal in r²SCANh. Its stresses are corrected for a coarse k-mesh by runs of r²SCAN."], "caution": "Some of these results are doubtful; see the notes after them.", "values": {"bulk_modulus_in_GPa": 25, "shear_modulus_in_GPa": 17, "Young's_modulus_in_GPa": 42}, "structure": {"cell": {"a": 3.667, "c": 6.276}, "sites": [["Sn", "1a", 0, 0, 0], ["S", "2d", "1/3", "2/3", 0.2312]], "relaxed_in": "r²SCANh", "starting_structure": "a measured one from the Crystallography Open Database"}, "notes_on_the_results": {"notes": ["Elastic constants in GPa (atoms relaxed under strains of about 1%, x along a and y in the plane of a and b): C₁₁ = 129, C₁₂ = 33.2, C₁₃ = 4.4, C₃₃ = 12.1, C₄₄ = 4.5, C₁₄ = −0.1.", "A polycrystal, by Hill's mean: bulk modulus 25.3 GPa, shear modulus 17.3 GPa, Young's modulus 42.3 GPa, Poisson's ratio 0.22. The crystal is so anisotropic that the mean is only a rough guide, since Reuss's and Voigt's bounds put the bulk modulus between 11.4 and 39.2 GPa and the shear modulus between 8.2 and 26.5 GPa.", "Held at the hybrid's lattice and not its own, and with its atoms relaxed, r²SCAN gives a bulk modulus of 25.4 GPa and a shear modulus of 17.2 GPa."]}, "run_times": {"this_calculation": ["r²SCAN relaxation in a fixed cell for the elastic constants, 5 runs (3 atoms, 288 k-points): from 8 s (4 steps) to 15 s (5 steps) on 4 vCPUs (AMD EPYC), summing to 59 s.", "r²SCANh relaxation in a fixed cell for the elastic constants, 4 runs (3 atoms, 75 k-points): from 13 s (1 step) to 54 s (3 steps) on 16 vCPUs (AMD EPYC), summing to 1.9 min.", "r²SCAN single point for the elastic constants, 8 runs (3 atoms): from 1 s (75 k-points) to 3 s (288 k-points) on 4 vCPUs (AMD EPYC), summing to 13 s.", "Together these used 36 vCPU-minutes."]}}